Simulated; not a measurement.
{"formula": "In2BiSb", "space_group": "I-42d", "property": "Raman spectrum", "method": {"name": "harmonic modes at Γ, from force constants by displacements in r²SCAN+rVV10", "program": "The DFT code, with our own scripts for the modes and their symmetries", "known_error": "In our tests on 8 metals, half of 23 measured Raman lines were met within 2.1%, but three were 13 to 15% off."}, "notes": ["Only a few kinds of bond are examined in naming a mode's motion, so it may also stretch others.", "The lines' areas aren't calculated.", "The k-points can move a metal's low modes far: in our tests a denser mesh raised one by half in one metal, and made a large imaginary one real in another.", "The vibrations are calculated without spin–orbit coupling, which can shift them with such heavy atoms."], "caution": "Some of these results are doubtful; see the notes after them.", "structure": {"cell": {"a": 6.619, "c": 13.223}, "sites": [["In", "8d", 0.2589, 0.25, 0.125], ["Bi", "4a", 0, 0, 0], ["Sb", "4b", 0, 0, 0.5]], "relaxed_in": "r²SCAN+rVV10", "starting_structure": "a calculated one from the Alexandria database"}, "values": {"lines_allowed_by_symmetry": 13, "strongest_line_cm-1": null, "strongest_line_percent_of_area": null, "strongest_line_efficiency_1e-9_per_cm_per_sr": null, "total_efficiency_1e-9_per_cm_per_sr": null, "lines": [{"frequency_cm-1": 27, "symmetry": "E", "kinetic_energy_and_motion": "In 46%, Bi 43%"}, {"frequency_cm-1": 44, "symmetry": "E", "kinetic_energy_and_motion": "In 57%, Sb 30%"}, {"frequency_cm-1": 48, "symmetry": "B1", "kinetic_energy_and_motion": "In 44%, Bi 41%"}, {"frequency_cm-1": 49, "symmetry": "B2", "kinetic_energy_and_motion": "In 48%, Sb 27%, Bi 25%"}, {"frequency_cm-1": 110, "symmetry": "E", "kinetic_energy_and_motion": "Bi 53%, Sb 40%"}, {"frequency_cm-1": 120, "symmetry": "B1", "kinetic_energy_and_motion": "Bi 53%, Sb 33%; stretches In–Bi"}, {"frequency_cm-1": 130, "symmetry": "A1", "kinetic_energy_and_motion": "In 100%"}, {"frequency_cm-1": 147, "symmetry": "E", "kinetic_energy_and_motion": "In 56%, Bi 43%; stretches In–Bi"}, {"frequency_cm-1": 147, "symmetry": "B2", "kinetic_energy_and_motion": "In 62%, Bi 37%; stretches In–Bi"}, {"frequency_cm-1": 162, "symmetry": "B1", "kinetic_energy_and_motion": "Sb 53%, In 42%; stretches In–Sb"}, {"frequency_cm-1": 162, "symmetry": "E", "kinetic_energy_and_motion": "In 49%, Sb 41%; stretches In–Sb"}, {"frequency_cm-1": 173, "symmetry": "B2", "kinetic_energy_and_motion": "Sb 51%, In 49%; stretches In–Sb"}, {"frequency_cm-1": 174, "symmetry": "E", "kinetic_energy_and_motion": "Sb 55%, In 44%; stretches In–Sb"}], "optical_modes_by_where_symmetry_allows_them": {"Raman": "A1 + 3B1", "Raman and infrared": "3B2 + 6E", "neither Raman nor infrared": "2A2"}}, "ground_state": {"method": "r²SCAN+rVV10", "program": "dft", "energy_above_hull_meV_per_atom": 2, "magnetic_order": "none"}, "notes_on_the_results": {"notes": ["In r²SCAN+rVV10 the crystal has no gap, so any laser would be in resonance.", "A separate calculation of its harmonic spectrum, by frozen waves, found no imaginary mode at its own wavevectors.", "The remaining notes are on the crystal's structure and ground state.", "The ground state's bands, in r²SCAN+rVV10, touch or overlap only slightly, and that functional can close a real gap."]}, "run_times": {"this_property": ["r²SCAN+rVV10 finite-difference Γ-point phonons with their ground state (8 atoms, 392 k-points): 3.8 min on 16 vCPUs (AMD EPYC)."]}}